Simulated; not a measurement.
{"formula": "MgInAlS4", "space_group": "I-4", "property": "band gap", "method": {"name": "HSE06, without phonons or spin–orbit coupling, but for the values that name the coupling", "program": "dft", "known_error": "In our tests on 150 semiconductors to which it gave 1 to 4 eV, HSE06 missed the measured gap by 0.3 eV on average, and was up to about 1 eV too narrow in ionic ones."}, "notes": ["HSE06's band edges were sought on its k-mesh, at points where the ground state's bands lie at or near their edges, and where its own levels pointed to a narrower gap. So a place that symmetry doesn't fix is usually taken from those bands, and is only rough.", "Coordinates of k are in the reciprocal axes of the conventional cell."], "structure": {"cell": {"a": 5.716, "c": 10.312}, "sites": [["Mg", "2a", 0, 0, 0], ["In", "2b", 0, 0, 0.5], ["Al", "2c", 0, 0.5, 0.25], ["S", "8g", 0.2371, 0.2599, 0.1368]], "relaxed_in": "r²SCAN", "starting_structure": "a calculated one, made by putting other elements into a structure from the Materials Project or the Crystallography Open Database and relaxing it with the learned potential PET-OMat"}, "values": {"band_gap_eV": 3.57, "gap_type": "indirect", "valence_top_at": "near k = (0.51, 0.07, 0.03)", "conduction_bottom_at": "Γ", "least_direct_gap_eV": 3.71, "least_direct_gap_at": "Γ", "band_gap_with_spin_orbit_eV": 3.57}, "ground_state": {"method": "r²SCAN", "program": "dft", "energy_above_hull_meV_per_atom": 15, "band_gap_eV": 2.99, "magnetic_order": "none"}, "notes_on_the_results": {"notes": ["Spin–orbit coupling doesn't change the gap in r²SCAN on this structure, and so is taken not to change HSE06's."]}, "run_times": {"this_property": ["HSE06 single point with band energies (7 atoms, 4×4×4 k-mesh, bands at 1 k-point): 12 s on 16 vCPUs (AMD EPYC).", "r²SCAN+SOC single point with band energies (7 atoms, 4×4×4 k-mesh, with a search for the band edges over many further k-points): 10 s on 16 vCPUs (AMD EPYC).", "Together these used 5.9 vCPU-minutes.", "Of these, the runs added for a study of the band edges with spin–orbit coupling (methods run: r²SCAN+SOC) used 2.7 vCPU-minutes.", "A calculation may also rest on runs that weren't added for it."]}}